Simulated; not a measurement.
{"formula": "CsNaAgF6", "space_group": "C2", "property": "relaxed structure and formation energy", "method": {"name": "r²SCAN", "program": "our DFT code", "known_error": "On oxides and halides in our tests, it missed measured formation enthalpies by 0.07 eV per atom and volumes by 1% on average. Its competing phases and elements may have used any of our builds. Put on one zero, their energies agreed within 0.13 meV per atom in nine of ten, but about one magnetic run in fifty ended in another state."}, "notes": ["A learned potential took the relaxation's first steps, and DFT finished it. No distortion of lower symmetry was looked for, except any that an order of spins or orbitals brings, so the crystal may be unstable against one.", "The hull is built from a list of measured and predicted phases of these elements, in the same method. Most of those were relaxed by a learned potential and then loosely by DFT, which in a few left the potential's cell as it was.", "In our tests the cohesive energies of 22 transition metals missed by 0.4 eV per atom on average, and a compound carries its elements' errors in proportion.", "A label such as F1 counts that element's sites, in the structure's order.", "The formation energy is relative to bcc Cs, bcc Na, fcc Ag and F₂ molecules.", "Our list of phases has no other structure of this formula, so none was compared.", "r²SCAN can choose the wrong magnetic order, or give one to a crystal that really has none."], "caution": "Some of these results are doubtful; see the notes after them.", "structure": {"cell": {"a": 5.901, "b": 9.648, "c": 6.382, "beta": 91.42}, "sites": [["Cs", "2a", 0, 0, 0], ["Na", "2b", 0, 0.6747, 0.5], ["Ag", "2b", 0, 0.3303, 0.5], ["F", "4c", 0.1387, 0.4751, 0.6662], ["F", "4c", 0.1563, 0.1918, 0.6668], ["F", "4c", 0.2212, 0.8169, 0.6976]], "relaxed_in": "r²SCAN", "before_relaxation": {"source": "a calculated one from the Alexandria database", "space_group": "C2", "cell": {"a": 6.016, "b": 9.951, "c": 6.335, "beta": 90.85}, "sites": [["Cs", "2a", 0, 0, 0], ["Na", "2b", 0, 0.6754, 0.5], ["Ag", "2b", 0, 0.3328, 0.5], ["F", "4c", 0.1332, 0.4769, 0.6729], ["F", "4c", 0.1536, 0.1956, 0.6728], ["F", "4c", 0.2141, 0.8178, 0.7007]]}}, "values": {"formation_energy_eV_per_atom": -1.957, "energy_above_hull_meV_per_atom": 31, "cohesive_energy_eV_per_atom": 3.06, "band_gap_eV": 0.73, "gap_is_direct": false, "least_direct_gap_eV": 0.75, "density_g_per_cm3": 3.45, "volume_Å3_per_atom": 20.18, "magnetic_order": "ferromagnetic", "kind_of_order_is_decided_in_this_method": false, "net_moment_μB_per_formula_unit": 1.0, "dimensions_of_bonding": 3, "is_polar": true, "nearest_neighbours_Å": {"Ag–F": 1.92, "Na–F": 2.26, "Cs–F": 2.95}, "neighbours": {"Cs": "6 F (2 at 2.95, 2 at 2.98 and 2 at 2.99 Å) [CsF₆ octahedron, angles 76 to 109°]", "Na": "6 F (2 at 2.26, 2 at 2.32 and 2 at 2.34 Å) [NaF₆ octahedron, angles 69 to 105°]", "Ag": "6 F (2 at 1.92, 2 at 1.93 and 2 at 2.10 Å) [AgF₆ octahedron, angles 85 to 93°]", "F1": "1 Ag at 1.92 Å, 1 Na at 2.34 Å and 1 Cs at 2.99 Å", "F2": "1 Ag at 1.93 Å, 1 Na at 2.32 Å and 1 Cs at 2.98 Å", "F3": "1 Ag at 2.10 Å, 1 Na at 2.26 Å and 1 Cs at 2.95 Å"}, "shortest_distances_of_other_pairs_Å": {"Na–Ag": 3.31}, "lowest_mixture_of_other_formulas": [{"formula": "Cs2AgF6", "space_group": "C2/m", "share_of_atoms": 0.333, "formation_energy_eV_per_atom": -2.033, "structure_is_from": "our own calculations"}, {"formula": "CsAgF6", "space_group": "R-3", "share_of_atoms": 0.296, "formation_energy_eV_per_atom": -1.531, "structure_is_from": "our own calculations"}, {"formula": "NaAgF4", "space_group": "I4/mcm", "share_of_atoms": 0.222, "formation_energy_eV_per_atom": -1.89, "structure_is_from": "the Materials Project"}, {"formula": "NaF", "space_group": "Fm-3m", "share_of_atoms": 0.148, "formation_energy_eV_per_atom": -2.951, "structure_is_from": "the Materials Project"}], "energy_above_that_mixture_meV_per_atom": 31}, "repeats": [{"of": "relaxation and ground state", "report": ["VASP relaxed CsNaAgF₆ again in r²SCAN, from our DFT code's structure but with its own starting spins, with VASP's own PAW files and energies of the elements. Our DFT code's values are in brackets.", "It has space group C2, with a = 5.893 Å (5.901 Å), b = 9.631 Å (9.648 Å), c = 6.386 Å (6.382 Å), β = 91.45° (91.42°), and no atom shifted by more than 0.006 Å within the cell.", "Formation energy: −1.971 eV per atom (−1.957).", "Volume: 20.13 Å³ per atom (20.18).", "Gap: 0.73 eV (0.73).", "Net moment: 1.00 μB per formula unit (1.00).", "Largest site moment: 0.38 μB (0.38).", "Magnetism: undecided, since the lowest states are too close to rank with confidence. One has opposed spins and no net moment, and the results here are for another, which is ferromagnetic, with a net moment of 1.00 μB per formula unit (μ₀M = 0.064 T). The moments within atomic spheres, whose radii are about 0.4 of each atom's shortest bond and so grow with it, are Ag 0.38, F2 0.03, F3 0.24 μB.", "No state is clearly lower than this one, of those found from seven collinear starts. On the structure relaxed from parallel spins, rougher runs with fewer k-points give the states these energies in meV per Ag, by the share of Ag–Ag pairs that are opposed: all at 5.65 Å and none at 6.39 Å, −43; half at 5.65 Å and all at 6.39 Å, −27; none at 5.65 Å and all at 6.39 Å, −25; all at 5.65 Å and all at 6.39 Å, −22; parallel, 0. With each relaxed and with the full k-points, the best other state lies 0.5 meV per Ag lower. That is within these runs' error, and here parallel spins are shown. The list leaves out further states, from −12.0 up.", "The rougher runs and the final ones disagree by far more than their k-points explain, so they probably reached different fillings of the orbitals. So the differences from parallel spins in the list aren't couplings of the spins and aren't counted as such, and the order is in doubt."], "run_times": {"this_calculation": ["The learned potential PET-OMat, finite-difference Hessian to precondition DFT's relaxation, 2 runs: 10 s (9 atoms) and 10 s (18 atoms) on 4 vCPUs (AMD EPYC)."]}}], "notes_on_the_results": {"notes": ["The lowest orders that were compared lie within 1 meV per magnetic atom of each other, so in this method the crystal would order only below about 10 K, if at all, unless other pairs of spins couple more strongly.", "Through its 6 F, Na shares edges with 3 Ag. Through its 6 F, Ag shares edges with 3 Na. That count leaves out Cs.", "The magnetic order is undecided, since the lowest states are too close to rank with confidence.", "The gap depends on the order: in r²SCAN and on the same k-points, another state, with opposed spins and no net moment, has a gap that is 0.06 eV wider.", "The band gap is indirect, from Γ to a point near k = (0.01, 0.65, 0.49). Both edges of the gap belong to the majority spin. The least direct gap within one spin lies at the zone-boundary point k = (0, 1, 0.5). Here k is in the reciprocal axes of the conventional cell.", "Without a U, the gap in r²SCAN of a compound with moments on an open d shell can be several times too narrow."]}, "run_times": {"relaxation_and_ground_state": ["The learned potential PET-MAD, first guess at the structure, which DFT may not use (9 atoms): 14 s on 4 vCPUs (AMD EPYC).", "Our DFT code, r²SCAN single point, 11 runs: from 12 s (9 atoms, 60 k-points, light settings) to 29 s (9 atoms, 96 k-points, spin-polarised, light settings) on 4 vCPUs (Intel Xeon), summing to 4.2 min.", "Our DFT code, r²SCAN single point, 10 runs (spin-polarised): from 7 s (18 atoms, 48 k-points, light settings) to 32 s (9 atoms, 240 k-points) on 16 vCPUs, summing to 3.5 min.", "Our DFT code, r²SCAN relaxation (9 atoms, 5×5×5 k-mesh, spin-polarised, 8 steps): 31 s on 16 vCPUs (Intel Xeon).", "Our DFT code, r²SCAN single point with band energies, 3 runs (9 atoms, 240 k-points, spin-polarised): from 26 s (bands at 10 k-points) to 63 s (bands at 65 k-points) on 16 vCPUs (Intel Xeon), summing to 2.1 min.", "Together these used 1.9 vCPU-hours."]}}